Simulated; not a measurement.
{"formula": "MgZn3S4", "space_group": "Pm", "property": "elastic stiffness", "method": {"name": "r²SCAN, from the stresses under strains of about 1% with the atoms relaxed, at 0 K", "program": "dft", "known_error": "In our tests of r²SCAN on semiconductors and insulators without moments, the bulk modulus was typically 6% from the measured one (167 crystals), and the shear modulus 4%, mostly too high (57)."}, "notes": ["The constants are the independent ones, in Voigt's notation, with x along a and y in the plane of a and b.", "The first three moduli are a polycrystal's, as Hill's means of Reuss's and Voigt's bounds, and they give the sound speeds and the Debye temperature. The hydrostatic bulk modulus is a single crystal's, in the limit of zero pressure. The minimum conductivity is Cahill's estimate of what vibrations alone would carry in the same solid fully disordered, at high temperature, and isn't the crystal's.", "An elastically stable crystal can still have unstable vibrations.", "The remaining notes are on the crystal's structure and ground state.", "The gap in r²SCAN is typically 20 to 30% too narrow, by our tests."], "structure": {"cell": {"a": 6.308, "b": 3.856, "c": 6.694, "beta": 90.03}, "sites": [["Mg", "1a", 0, 0, 0], ["Zn", "1a", 0.4992, 0, 0.6632], ["Zn", "1b", 0.4993, 0.5, 0.17], ["Zn", "1b", 1, 0.5, 0.5004], ["S", "1a", 0.1276, 0, 0.6577], ["S", "1a", 0.6125, 0, 0.9988], ["S", "1b", 0.1301, 0.5, 0.1768], ["S", "1b", 0.6271, 0.5, 0.5006]], "relaxed_in": "r²SCAN", "starting_structure": "a calculated one from the Alexandria database"}, "values": {"bulk_modulus_GPa": 72.6, "shear_modulus_GPa": 29.9, "young_modulus_GPa": 78.9, "poisson_ratio": 0.32, "elastically_stable": true, "elastic_constants_GPa": {"C11": 133, "C12": 44.1, "C13": 46.0, "C22": 115, "C23": 55.1, "C33": 115, "C44": 28.5, "C55": 25.7, "C66": 25.3, "C15": 0.0, "C25": 0.3, "C35": -0.3, "C46": 0.0}, "density_g_per_cm3": 3.56, "hydrostatic_bulk_modulus_GPa": 72.6, "bulk_modulus_bounds_GPa": [72.6, 72.6], "shear_modulus_bounds_GPa": [29.4, 30.4], "universal_anisotropy_index": 0.18, "bulk_over_shear_modulus": 2.43, "young_moduli_along_x_y_z_GPa": [109, 84.8, 83.7], "linear_compressibilities_along_x_y_z_per_TPa": [4.34, 4.79, 4.65], "longitudinal_sound_speed_km_per_s": 5.62, "transverse_sound_speed_km_per_s": 2.9, "mean_sound_speed_km_per_s": 3.25, "debye_temperature_K": 354, "minimum_lattice_thermal_conductivity_W_per_m_K": 0.85}, "ground_state": {"method": "r²SCAN", "program": "dft", "energy_above_hull_meV_per_atom": 19, "magnetic_order": "none"}, "run_times": {"this_property": ["r²SCAN relaxation in a fixed cell for the elastic constants, 9 runs (8 atoms, 120 k-points): from 8 s (2 steps) to 16 s (4 steps) on 16 vCPUs (AMD EPYC), summing to 1.9 min."]}}